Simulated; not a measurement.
{"property": "binding energies and charge levels of a defect pair", "host": "β-Ga₂O₃", "formula": "Ga2O3", "space_group": "C2/m", "defect": "Al on a site of Ga next to S on a site of O", "symbol": "Al_Ga–S_O", "method": "The defects' values and the gaps are calculated by DFT, and not measured. The main ones are the hybrid HSE06's, with PBE0's and r²SCAN's beside them where those were obtained. The program is the DFT code, a plane-wave PAW code, at 420 eV, with one mean-value k-point in each supercell. In every functional the cell is held at r²SCAN's lattice, and the host's sites and the distances between them are r²SCAN's. At each charge r²SCAN relaxed many starts in the small cell (sites, bonds made or broken, spins and random moves), and the best of those in the main cell. HSE06 then relaxed the best few at the charges that might be stable, with further starts where a carrier might settle on one atom. PBE0, whose gap is wider, relaxed HSE06's lowest states again. Charged cells have Kumagai and Oba's correction (Phys. Rev. B 89, 195205), by our own code, with the static permittivity. Band edges are the perfect crystal's in the same functional, a hybrid's from a coarse mesh plus r²SCAN's change to a fine one, and they aren't shifted to the measured gap. As a check of the size, r²SCAN's lowest structures were relaxed again in the large cell. There is no spin–orbit coupling, dispersion term or vibrational energy. Each run's spin is collinear and fixed. Open shells with no net spin were tried only on dangling bonds in a covalent crystal, or where some moments had turned over by themselves. Holes on separate anions were mostly tried only with parallel spins, so their net spin is undecided.", "known_error": "Against 60 measured levels of pairs, most of them in Si and none a deep one in an oxide, this method's HSE06 missed by 0.09 eV on average and by at most 0.42, so close levels or spins may be in the wrong order, and 14 of the 60 came out metastable or at or beyond a band's edge. Against 18 measured binding energies HSE06 missed by 0.21 eV on average and by at most 0.74, nearly always binding too strongly. Other functionals' values weren't checked against measurements. Levels in wide-gap oxides and nitrides are probably less sure, since they move with the share of exact exchange. The large cell moved about 95% of r²SCAN's levels and bindings by 0.09 eV or less, though it tends to move a layered host's further. Searching 61 defects again, with three times the random moves, found a lower state in HSE06 for 5 of them, by 0.2 to 0.5 eV, and at 7 of 183 stable charges.", "definitions": "The two parts are nearest neighbours of their kinds of site, and an interstitial lies beside its partner or on an atom beside it. A binding energy is the separate parts' energy less the pair's, so it's positive where they attract. At a fixed charge the parts share it in the cheapest way that their counted states allow, which may leave a hole (h⁺) or an electron (e⁻) to the crystal. At a given Fermi level each has its own stable charge, and electrons come and go at that level. A neutral defect is the lowest of its neutral state and its charged ones with their carriers given to the crystal, at the band's edge or self-trapped. Each charge has the lowest sites, shape and spin that were found for it, so a level may join states on unlike sites. Levels are thermodynamic. Stable charges, structures and unlabelled values are HSE06's. A level at or just beyond an edge is of a localised state, and may lie inside the real gap, above all where HSE06's is too narrow. Another functional's values are for the same charges, from its own valence band, and may lie outside its own gap. They're left out where no such state was obtained in it, or its lowest isn't counted. A state isn't counted if a carrier has over 30% of its weight spread on the far half of the atoms, so shallow, hydrogen-like levels are missing, and such a donor or acceptor shows as charged across the gap. Nor is one in which the host breaks down at an extreme charge, by joining its anions with more holes than the parts bring or by further atoms leaving their sites, though most that have a milder charge's shape do count, as do most pairs with v_O at +2. Such states weren't searched in full. A state's energy is its cell's less the perfect cell's, with its electrons exchanged at the valence band's top and no reservoir for its atoms. Its nearest atoms are in Å from its middle. An atom's moment is the spin in its share of the cell, which can be a neighbour's dangling bond's. A small v is a vacancy.", "notes_with_values_in_HSE06_unless_they_name_another_method": ["Some of these results are doubtful; see the notes after them."], "band_gap_eV": {"HSE06": 4.18, "PBE0": 4.9, "r2SCAN": 3.03}, "binding_energies": {"at_fixed_charge": [{"reaction": "Al_Ga(0) + S_O(+4) + 2 h⁺ → Al_Ga–S_O(+6)", "doubt": "Undecided, since in HSE06 it would move by -0.9 eV with the rearranged states that aren't counted.", "binding_eV": {"HSE06": 0.54}}, {"reaction": "Al_Ga(0) + S_O(+4) → Al_Ga–S_O(+4)", "binding_eV": {"HSE06": 0.02, "PBE0": 0.01, "r2SCAN": -0.05, "r2SCAN_in_the_large_cell": -0.01}}, {"reaction": "Al_Ga(0) + S_O(+2) → Al_Ga–S_O(+2)", "binding_eV": {"HSE06": -0.11, "PBE0": -0.11, "r2SCAN": -0.12, "r2SCAN_in_the_large_cell": -0.12}}, {"reaction": "Al_Ga(0) + S_O(0) → Al_Ga–S_O(0)", "binding_eV": {"HSE06": -0.18, "PBE0": -0.18, "r2SCAN": -0.2, "r2SCAN_in_the_large_cell": -0.2}}], "by_fermi_level_in_HSE06": [{"fermi_level": "the host's own trapped hole's", "reaction": "Al_Ga(0) + S_O(+4) → Al_Ga–S_O(+6) + 2 e⁻", "doubt": "Undecided, since in HSE06 it would move by +0.6 eV with the rearranged states that aren't counted.", "binding_eV": {"HSE06": 0.54}}, {"fermi_level": "mid-gap", "reaction": "Al_Ga(0) + S_O(0) → Al_Ga–S_O(0)", "binding_eV": {"HSE06": -0.18}}, {"fermi_level": "the conduction band's bottom", "reaction": "Al_Ga(0) + S_O(0) → Al_Ga–S_O(0)", "binding_eV": {"HSE06": -0.18}}], "between_neutral_defects_in_HSE06": {"binding_eV": {"HSE06": -0.18}, "with_their_carriers_in_the_crystal": []}, "further_apart_in_r2SCAN": {"charge": 0, "about": "Some pairings beyond nearest neighbours, on the nearest pair's kinds of site, each relaxed once at its spin, with no search. A negative energy means that it's bound more strongly.", "pairings": [{"sites_apart_Å": 3.53, "energy_above_the_nearest_pair_eV": {"r2SCAN": -0.16}}, {"sites_apart_Å": 3.65, "energy_above_the_nearest_pair_eV": {"r2SCAN": -0.15}}, {"sites_apart_Å": 4.4, "energy_above_the_nearest_pair_eV": {"r2SCAN": -0.23}}]}}, "stable_charges_in_HSE06": [6, 4, 2, 0], "charge_transition_levels": [{"transition": "(+6/+4)", "above_valence_band_eV": {"HSE06": 0.5, "PBE0": 0.89, "r2SCAN": -0.37, "r2SCAN_in_the_large_cell": -0.46}, "below_conduction_band_in_HSE06_eV": 3.68}, {"transition": "(+4/+2)", "above_valence_band_eV": {"HSE06": 1.24, "PBE0": 1.63, "r2SCAN": 0.28, "r2SCAN_in_the_large_cell": 0.31}, "below_conduction_band_in_HSE06_eV": 2.94}, {"transition": "(+2/0)", "above_valence_band_eV": {"HSE06": 1.59, "PBE0": 1.97, "r2SCAN": 0.67, "r2SCAN_in_the_large_cell": 0.68}, "below_conduction_band_in_HSE06_eV": 2.6}], "levels_of_metastable_charges_between": [{"transition": "(+6/+5)", "above_valence_band_eV": {"HSE06": 0.9, "r2SCAN": -0.13}, "below_conduction_band_in_HSE06_eV": 3.28}, {"transition": "(+5/+4)", "above_valence_band_eV": {"HSE06": 0.1, "r2SCAN": -0.62}, "below_conduction_band_in_HSE06_eV": 4.08}, {"transition": "(+4/+3)", "above_valence_band_eV": {"HSE06": 1.9, "r2SCAN": 0.73}, "below_conduction_band_in_HSE06_eV": 2.28}, {"transition": "(+3/+2)", "above_valence_band_eV": {"HSE06": 0.59, "r2SCAN": -0.16}, "below_conduction_band_in_HSE06_eV": 3.6}, {"transition": "(+2/+1)", "above_valence_band_eV": {"HSE06": 2.04, "r2SCAN": 0.89}, "below_conduction_band_in_HSE06_eV": 2.15}, {"transition": "(+1/0)", "above_valence_band_eV": {"HSE06": 1.14, "r2SCAN": 0.46}, "below_conduction_band_in_HSE06_eV": 3.05}], "parts_alone": {"Al_Ga": {"stable_charges_in_HSE06": [0], "charge_transition_levels": []}, "S_O": {"stable_charges_in_HSE06": [4, 2, 0], "charge_transition_levels": [{"transition": "(+4/+2)", "above_valence_band_eV": {"HSE06": 1.18, "PBE0": 1.57, "r2SCAN": 0.25, "r2SCAN_in_the_large_cell": 0.26}, "below_conduction_band_in_HSE06_eV": 3.0}, {"transition": "(+2/0)", "above_valence_band_eV": {"HSE06": 1.55, "PBE0": 1.94, "r2SCAN": 0.64, "r2SCAN_in_the_large_cell": 0.64}, "below_conduction_band_in_HSE06_eV": 2.63}], "levels_of_metastable_charges_between": [{"transition": "(+4/+3)", "above_valence_band_eV": {"HSE06": 1.83, "r2SCAN": 0.7}, "below_conduction_band_in_HSE06_eV": 2.35}, {"transition": "(+3/+2)", "above_valence_band_eV": {"HSE06": 0.53, "r2SCAN": -0.2}, "below_conduction_band_in_HSE06_eV": 3.65}, {"transition": "(+2/+1)", "above_valence_band_eV": {"HSE06": 2.06, "PBE0": 2.45, "r2SCAN": 0.9, "r2SCAN_in_the_large_cell": 0.9}, "below_conduction_band_in_HSE06_eV": 2.13}, {"transition": "(+1/0)", "above_valence_band_eV": {"HSE06": 1.05, "PBE0": 1.43, "r2SCAN": 0.38, "r2SCAN_in_the_large_cell": 0.38}, "below_conduction_band_in_HSE06_eV": 3.14}]}}, "states": [{"method": "HSE06", "charge": 6, "stable_for_fermi_levels_eV": [0.0, 0.5], "net_spin_μB": 0, "structure": "One Al lies between the sites, with 4 O at 1.67 to 1.82 Å and 1 Ga at 2.61 Å. One S lies between the sites, with 3 O at 1.50 to 1.59 Å and 1 Ga at 2.67 Å. A 4-fold site of Ga is empty, 1.74 Å from the Al and 1.41 Å from the S. A 3-fold site of O is empty, 3.18 Å from the Al and 2.25 Å from the S. The two empty sites are 1.84 Å apart. Those two atoms are 2.88 Å apart. Of the host's other atoms, these have drawn together: Ga–O from 3.29 to 2.15 Å. Of the host's other atoms, these have drawn apart: Ga–O from 2.01 to 2.78 Å.", "energy_eV": {"HSE06": 2901.544}, "of_which_Kumagai_Oba_correction_eV": 5.063, "nearest_atoms": ["Al -1.60 0.29 -0.86", "S 0.56 0.73 1.00", "O -0.97 0.47 0.84", "O 0.91 1.85 0.06", "O 0.53 1.45 2.42", "O -0.40 0.23 -2.04", "O -2.77 -1.03 -0.77", "O -2.81 1.59 -0.78", "Ga 3.22 -1.27 0.41", "O 2.92 0.23 1.80", "Ga -3.73 0.26 0.63", "Ga -0.60 -3.28 -0.39", "Ga 1.81 -0.03 3.23", "O 0.53 -1.29 2.75"]}, {"method": "HSE06", "charge": 5, "stable_for_fermi_levels_eV": null, "net_spin_μB": 1, "structure": "One Al lies between the sites, with 6 O at 1.77 to 2.18 Å and 1 Ga at 2.56 Å. One S lies between the sites, with 2 O at 1.54 Å. A 4-fold site of Ga is empty, 1.32 Å from the Al and 1.87 Å from the S. A 3-fold site of O is empty, 3.15 Å from the Al and 1.33 Å from the S. The two empty sites are 1.83 Å apart. Those two atoms are 3.05 Å apart. Of the host's other atoms, these have drawn apart: Ga–O from 1.94 to 2.73 Å and Ga–O from 1.94 to 2.70 Å. Its largest moments, in μB, are 0.58 on S, 0.10 on O, 0.10 on O and 0.10 on O.", "energy_eV": {"HSE06": 2902.443}, "of_which_Kumagai_Oba_correction_eV": 3.548}, {"method": "HSE06", "charge": 4, "stable_for_fermi_levels_eV": [0.5, 1.24], "net_spin_μB": 0, "structure": "One Al lies between the sites, with 4 O at 1.74 to 1.90 Å and 1 S at 2.37 Å. One S lies between the sites, with 2 O at 1.56 to 1.57 Å, 1 Al at 2.37 Å and 1 Ga at 2.55 Å. A 6-fold site of Ga is empty, 1.25 Å from the Al and 1.15 Å from the S. A 4-fold site of O is empty, 2.72 Å from the Al and 1.58 Å from the S. The two empty sites are 2.01 Å apart. Those two atoms are 2.37 Å apart.", "energy_eV": {"HSE06": 2902.546}, "of_which_Kumagai_Oba_correction_eV": 2.37, "nearest_atoms": ["Al -1.33 0.00 0.68", "S 0.47 0.00 -0.86", "O 0.04 1.30 -1.62", "O 0.04 -1.30 -1.62", "O -2.45 0.00 -0.65", "O -0.74 1.58 1.28", "O -0.73 -1.58 1.28", "O -2.71 -0.01 1.99", "Ga 2.99 -0.01 -1.18", "Ga 1.19 1.68 2.00", "Ga 1.20 -1.70 2.01", "O 0.90 0.00 2.87", "Ga -2.09 -1.65 2.66", "Ga -2.12 1.65 2.66"], "next_state_found": {"method": "HSE06", "higher_by_eV": {"HSE06": 0.12}, "net_spin_μB": 0, "structure": "One Al lies 0.46 Å from a 6-fold site of Ga, with 5 O at 1.79 to 2.12 Å and 1 S at 2.46 Å. One S lies between the sites, with 2 O at 1.57 to 1.60 Å, 1 Ga at 2.40 Å and 1 Al at 2.46 Å. A 3-fold site of O is empty, 2.29 Å from the Al and 1.22 Å from the S. Those two atoms are 2.46 Å apart. Of the host's other atoms, these have drawn apart: O–Ga from 1.94 to 2.73 Å and Ga–O from 1.94 to 2.89 Å."}}, {"method": "HSE06", "charge": 3, "stable_for_fermi_levels_eV": null, "net_spin_μB": 1, "structure": "One Al lies 0.33 Å from a 6-fold site of Ga, with 5 O at 1.82 to 1.97 Å and 1 S at 2.48 Å. One S lies 0.81 Å from a 3-fold site of O, with 1 O at 1.57 Å, 1 Ga at 2.35 Å and 1 Al at 2.48 Å. Those two atoms are 2.48 Å apart. Of the host's other atoms, these have drawn apart: Ga–O from 1.94 to 2.92 Å. Its largest moments, in μB, are 0.59 on S and 0.18 on O.", "energy_eV": {"HSE06": 2904.45}, "of_which_Kumagai_Oba_correction_eV": 1.372}, {"method": "HSE06", "charge": 2, "stable_for_fermi_levels_eV": [1.24, 1.59], "net_spin_μB": 0, "structure": "One Al lies on a 6-fold site of Ga, with 5 O at 1.85 to 2.03 Å and 1 S at 2.37 Å. One S lies 0.66 Å from a 3-fold site of O, with 1 O at 1.67 Å, 2 Ga at 2.24 to 2.67 Å and 1 Al at 2.37 Å. Those two atoms are 2.37 Å apart. Of the host's other atoms, these have drawn apart: Ga–O from 1.94 to 2.94 Å.", "energy_eV": {"HSE06": 2905.035}, "of_which_Kumagai_Oba_correction_eV": 0.637, "nearest_atoms": ["Al -0.45 -0.72 0.82", "S 0.45 0.72 -0.82", "O 1.87 -0.02 -1.32", "O -0.60 -2.04 2.11", "O -2.23 -0.55 0.31", "O -0.11 -2.08 -0.43", "O 1.42 -0.57 1.43", "O -0.58 0.95 1.97", "Ga -0.69 0.95 -2.73", "Ga -0.41 2.65 0.82"], "next_state_found": {"method": "HSE06", "higher_by_eV": {"HSE06": 0.27}, "net_spin_μB": 0, "structure": "One Al lies 0.52 Å from a 4-fold site of Ga, with 3 O at 1.73 to 1.75 Å and 1 S at 2.25 Å. One S lies 0.68 Å from a 3-fold site of O, with 1 O at 1.67 Å, 1 Al at 2.25 Å and 2 Ga at 2.36 to 2.70 Å. Those two atoms are 2.25 Å apart. Of the host's other atoms, these have drawn apart: Ga–O from 1.94 to 2.92 Å."}}, {"method": "HSE06", "charge": 1, "stable_for_fermi_levels_eV": null, "net_spin_μB": 1, "structure": "One Al lies on a 6-fold site of Ga, with 5 O at 1.85 to 2.03 Å and 1 S at 2.35 Å. One S lies 0.33 Å from a 3-fold site of O, with 2 Ga at 2.23 to 2.35 Å, 1 Al at 2.35 Å and 4 O at 2.78 to 2.85 Å. Those two atoms are 2.35 Å apart. Its largest moments, in μB, are 0.67 on S.", "energy_eV": {"HSE06": 2907.071}, "of_which_Kumagai_Oba_correction_eV": 0.175}, {"method": "HSE06", "charge": 0, "stable_for_fermi_levels_eV": [1.59, 4.18], "net_spin_μB": 0, "structure": "One Al lies on a 6-fold site of Ga, with 5 O at 1.88 to 2.02 Å and 1 S at 2.30 Å. One S lies 0.41 Å from a 3-fold site of O, with 2 Ga at 2.18 to 2.26 Å, 1 Al at 2.30 Å and 1 O at 2.78 Å. Those two atoms are 2.30 Å apart.", "energy_eV": {"HSE06": 2908.208}, "of_which_Kumagai_Oba_correction_eV": 0, "nearest_atoms": ["Al -0.39 -0.82 0.71", "S 0.39 0.82 -0.71", "O -2.20 -0.69 0.25", "O -0.55 -2.19 1.98", "O -0.06 -2.20 -0.54", "O 1.50 -0.76 1.29", "O -0.52 0.76 1.98", "Ga -0.57 0.85 -2.67", "Ga -0.38 2.47 0.62"], "next_state_found": {"method": "HSE06", "higher_by_eV": {"HSE06": 0.25}, "net_spin_μB": 0, "structure": "One Al lies 0.34 Å from a 4-fold site of Ga, with 3 O at 1.74 to 1.76 Å and 1 S at 2.19 Å. One S lies 0.42 Å from a 3-fold site of O, with 1 Al at 2.19 Å, 2 Ga at 2.27 to 2.28 Å and 5 O at 2.85 to 2.89 Å. Those two atoms are 2.19 Å apart."}}], "search": {"charges_tried": [-2, -1, 0, 1, 2, 3, 4, 5, 6, 7, 8], "r2SCAN_relaxations_in_the_small_cell": 600, "r2SCAN_relaxations_in_the_main_cell": 58, "HSE06_relaxations": 29}, "host_crystal": {"lattice": "relaxed in r²SCAN", "primitive_cell_Å": ["0.0000 3.0389 0.0000", "-1.3883 0.0000 5.6397", "6.1273 -1.5195 0.0024"], "atoms_Å": ["Ga 0.7000 0.0000 1.6630", "Ga 4.0390 1.5195 3.9792", "Ga 3.9246 0.0000 1.0480", "Ga 0.8144 1.5195 4.5941", "O 1.1667 0.0000 3.4363", "O 3.5723 1.5195 2.2059", "O 2.0360 0.0000 0.3591", "O 2.7030 1.5195 5.2830", "O 5.0319 0.0000 4.2674", "O -0.2929 1.5195 1.3748"], "static_permittivity_in_r2SCAN_xx_yy_zz": [10.2, 10.4, 12.2], "supercells": {"small": {"atoms": 80, "nearest_image_Å": 9.5}, "main": {"atoms": 170, "nearest_image_Å": 12.6, "matrix": [[-2, -2, -1], [-4, 1, 0], [1, -1, -2]], "k_point": [0.23, -0.188, -0.083]}, "large": {"atoms": 340, "nearest_image_Å": 16.3}}}, "notes_on_the_results": {"notes_with_values_in_HSE06_unless_they_name_another_method": ["Al_Ga–S_O(+6) is metastable: in r²SCAN the same atoms are 0.64 eV lower as another defect, which isn't counted and wasn't itself searched. There: One Ga lies between the sites, with 4 O at 1.77 to 1.95 Å. One Al lies between the sites, with 4 O at 1.71 to 1.83 Å and 1 S at 2.49 Å. One S lies 0.40 Å from a 4-fold site of Ga, with 3 O at 1.51 to 1.60 Å and 1 Al at 2.49 Å. A 6-fold site of Ga is empty, 1.31 Å from the Ga, 1.61 Å from the Al and 3.64 Å from the S. A 3-fold site of O is empty, 5.57 Å from the Ga, 3.47 Å from the Al and 1.66 Å from the S. The two empty sites are 4.49 Å apart. Of the host's other atoms, these have drawn together: Ga–O from 3.29 to 2.14 Å.", "Al_Ga–S_O(+6) has a charge correction of 5.1 eV, so its energy is less sure.", "Al_Ga–S_O(+6) fits a point charge poorly, so its correction may be off by 0.4 eV, by a rough estimate.", "Al_Ga–S_O(+4) has a state in which atoms of the host have joined or left their sites, which isn't counted, whether the host or a guest holds the further holes. It would lie under the less positive charges for a Fermi level below 1.38 eV. The state that is given lies 0.27 eV above it.", "Al_Ga–S_O(+5) has a state in which atoms of the host have joined or left their sites, which isn't counted, whether the host or a guest holds the further holes. It would lie under the less positive charges for a Fermi level below 1.00 eV.", "Al_Ga–S_O(+6) has a state in which atoms of the host have joined or left their sites, which isn't counted, whether the host or a guest holds the further holes. It would lie under the less positive charges for a Fermi level below 1.22 eV. The state that is given lies 1.44 eV above it.", "Al_Ga–S_O(+8) has a state in which atoms of the host have joined or left their sites, which isn't counted, whether the host or a guest holds the further holes. It would lie under the less positive charges for a Fermi level below 1.09 eV.", "S_O(+4) has a charge correction of 2.5 eV, so its energy is less sure.", "S_O(+4) has a state in which atoms of the host have joined or left their sites, which isn't counted, whether the host or a guest holds the further holes. It would lie under the less positive charges for a Fermi level below 1.31 eV. The state that is given lies 0.26 eV above it.", "S_O(+5) has a state in which atoms of the host have joined or left their sites, which isn't counted, whether the host or a guest holds the further holes. It would lie under the less positive charges for a Fermi level below 1.03 eV.", "S_O(+6) has a state in which atoms of the host have joined or left their sites, which isn't counted, whether the host or a guest holds the further holes. It would lie under the less positive charges for a Fermi level below 1.29 eV.", "In HSE06 the host traps a hole by itself, 0.24 eV from the band's edge, so a further one that a defect holds no more than 0.05 eV deeper isn't counted."]}, "run_times": ["search of many r²SCAN relaxations, four at a time, in the small cell, 13 runs (80 atoms): 776 to 2,010 s each on 16 vCPUs (AMD EPYC).", "r²SCAN relaxation, in the main cell, 62 runs: 52 to 562 s each on 8 vCPUs (AMD EPYC, Intel Xeon).", "HSE06 band edges, in the primitive cell (10 atoms): 16 s on 32 vCPUs (AMD EPYC).", "r²SCAN band edges, in the primitive cell, 2 runs (10 atoms): 4 to 44 s each on 32 vCPUs (AMD EPYC).", "HSE06 relaxation, in the main cell, 30 runs: 7 to 23 s each on one H100.", "r²SCAN relaxation, in the large cell: 58 s on 32 vCPUs (AMD EPYC).", "r²SCAN relaxation, in the large cell, 4 runs: 7 to 8 s each on one H100.", "PBE0 relaxation, in the main cell, 5 runs: 6 to 7 s each on one H100.", "PBE0 band edges, in the primitive cell (10 atoms): 13 s on 32 vCPUs (AMD EPYC)."]}